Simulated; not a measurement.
{"formula": "Zr5TaN6", "space_group": "C2/m", "property": "surface energy and work function", "of": {"face": "(0 0 1)", "terminations": ["3 N, with Zr2Ta at 1.29 Å beneath it as cut", "3 Zr, with 3 N at 1.34 Å beneath it as cut"]}, "method": {"name": "r²SCAN on a slab", "program": "dft", "known_error": "In our r²SCAN tests, work functions were 0.2 eV too low on average and up to 0.7 (37 faces of 16 crystals), and five elements' mean surface energies within 21% of measurement; compounds' are untested."}, "notes": ["The surface stress is rough: in our test on one face of a metal, it went from 0.8 to 1.9 N/m with the mesh and the thickness.", "The cut breaks 33.5 Zr–N (2.27 to 2.31 Å), 22.3 Zr–Zr (3.21 to 3.22 Å) and 11.2 Zr–Ta (3.22 Å) bonds per nm², for the two new faces together.", "The slab's two sides differ, so its energy and stress are their means, and any pair of numbers is in the order of the terminations.", "The slab is bare and stoichiometric. A learned potential (PET-OMat) chose its cut and starting positions, from which r²SCAN relaxed it, with its middle held. A reconstruction may have been missed, and no other thickness was tried.", "The values leave out spin–orbit coupling."], "structure": {"cell": {"a": 5.569, "b": 9.656, "c": 5.575, "beta": 109.5}, "sites": [["Zr", "2a", 0, 0, 0], ["Zr", "4g", 0, 0.3333, 0], ["Zr", "4h", 0, 0.1659, 0.5], ["Ta", "2d", 0, 0.5, 0.5], ["N", "4i", 0.2548, 0, 0.7477], ["N", "8j", 0.2453, 0.3358, 0.7444]], "relaxed_in": "r²SCAN", "starting_structure": "a calculated one from the Alexandria database", "slab": {"atoms": 24, "thickness_A": 10.5, "surface_cell": {"a": 5.57, "b": 5.57, "gamma": 60.0}}}, "values": {"mean_surface_energy_J_per_m2": 2.6, "work_function_eV": [5.51, 4.47], "mean_tensile_surface_stress_averaged_over_directions_N_per_m": -0.9, "outer_atoms_move_out_from_slab_middle_A": [{"N": -0.27}, {"Zr": -0.06}]}, "ground_state": {"method": "r²SCAN", "program": "dft", "energy_above_hull_meV_per_atom": 72, "magnetic_order": "none"}, "notes_on_the_results": {"notes": ["Another cut of this face gives 2.62 J/m²."]}, "run_times": {"this_property": ["The learned potential PET-OMat, first guess at the structure, which DFT may not use (12 atoms): 10 s on 4 vCPUs (Intel Xeon).", "The learned potential PET-OMat, screening and relaxations of candidate slabs, 3 runs (at most 112 atoms): from 22 s (1 face) to 4.1 min (17 faces) on 16 vCPUs, summing to 5.4 min.", "r²SCAN relaxation in a fixed cell, 4 runs (cell with vacuum): from 40 s (24 atoms, 49 k-points, 6 steps) to 1.8 min (48 atoms, 28 k-points, 8 steps) on 16 vCPUs, summing to 5.0 min.", "r²SCAN single point, 3 runs: from 1.8 min (12 atoms, 1,392 k-points) to 3.3 min (60 atoms, 54 k-points, cell with vacuum) on 4 vCPUs, summing to 7.2 min.", "r²SCAN single point, 5 runs: from 23 s (12 atoms, 1,300 k-points) to 2.0 min (60 atoms, 48 k-points, cell with vacuum) on 16 vCPUs (Intel Xeon), summing to 5.2 min.", "Together these used 4.7 vCPU-hours.", "These runs were for 4 cuts of its faces together."]}}